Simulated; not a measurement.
{"formula": "Li2VO2(PO4)", "space_group": "Pna2_1", "property": "Seebeck coefficient against doping and temperature", "of": {"carriers": "electrons"}, "method": {"name": "Boltzmann equation at a constant relaxation time, on r²SCAN's bands with spin–orbit coupling", "program": "The DFT code and BoltzTraP2 26.3.1", "known_error": "In our only tests with gaps over 1 eV in r²SCAN, on three oxides and TiCoSb, whose gaps reach 2.2 eV, it fell short of all 14 measured coefficients, typically by a third. Our checks add no k-points between the lines that a note describes, so a value can occasionally be off by several times what they show, above all where many bands cross near an edge, as in a supercell."}, "notes": ["Each mass is that of one parabolic band with as many electrons and the same conductivity or Seebeck coefficient.", "The values without an axis are for grains of all orientations side by side.", "While one sign of carrier conducts, the coefficient depends on how the relaxation time changes with energy, and not on its length. The second set of values has scattering in proportion to the density of states, which in doped crystals missed measurements by more, nearly always falling short, and sometimes had the wrong sign.", "Doping only moves the Fermi level in the static crystal's bands, which is crude at 10²¹ per cm³. Phonon drag and polarons are left out, and whether the crystal can be so doped or so heated isn't calculated.", "The remaining notes are on the crystal's structure and ground state.", "In a chromate or an alkali metal's vanadate, the gap in r²SCAN can be too wide, as four were by 15 to 23% in our tests."], "caution": "Some of these results are doubtful; see the notes after them.", "values": {"net_doping_per_cm3": [1e+18, 1e+19, 1e+20, 1e+21], "seebeck_coefficient_microvolt_per_K": {"300 K": [-753, -555, -356, -157], "600 K": [-800, -601, -403, -203], "900 K": [-827, -629, -430, -230]}, "seebeck_coefficient_with_scattering_by_density_of_states_microvolt_per_K": {"300 K": [-731, -533, -335, -138], "600 K": [-782, -584, -385, -185], "900 K": [-814, -615, -416, -217]}, "seebeck_coefficient_by_axis_microvolt_per_K": {"a": {"300 K": [null, null, null, null], "600 K": [null, null, null, null], "900 K": [null, null, null, null]}, "b": {"300 K": [-768, -570, -371, -171], "600 K": [-804, -606, -407, -206], "900 K": [-830, -632, -433, -233]}, "c": {"300 K": [-739, -541, -342, -143], "600 K": [-797, -598, -400, -201], "900 K": [-826, -627, -429, -230]}}, "conductivity_over_relaxation_time_1e18_per_ohm_m_s": {"300 K": [0.0026, 0.026, 0.26, 2.3], "600 K": [0.0015, 0.015, 0.15, 1.4], "900 K": [0.00099, 0.0099, 0.098, 0.91]}, "conductivity_over_relaxation_time_by_axis_1e18_per_ohm_m_s": {"a": {"300 K": [null, null, null, null], "600 K": [null, null, null, null], "900 K": [null, null, null, null]}, "b": {"300 K": [0.0037, 0.037, 0.37, 3.5], "600 K": [0.0024, 0.024, 0.23, 2.2], "900 K": [0.0016, 0.016, 0.16, 1.4]}, "c": {"300 K": [0.0035, 0.035, 0.34, 2.9], "600 K": [0.0019, 0.019, 0.19, 1.7], "900 K": [0.0012, 0.012, 0.12, 1.1]}}, "fermi_level_above_the_conduction_band_bottom_eV": {"300 K": [-0.18, -0.12, -0.06, 0.01], "600 K": [-0.41, -0.29, -0.17, -0.04], "900 K": [-0.65, -0.48, -0.3, -0.11]}, "conductivity_mass_in_electron_masses": {"300 K": [11, 11, 11, 12], "600 K": [19, 19, 19, 21], "900 K": [29, 29, 29, 31]}, "seebeck_mass_in_electron_masses": {"300 K": [7.5, 7.5, 7.4, 6.5], "600 K": [5.4, 5.4, 5.3, 4.9], "900 K": [4.4, 4.4, 4.4, 4.1]}, "highest_power_factor_over_relaxation_time_1e10_W_per_m_K2_s": {"300 K": 5.9, "600 K": 5.6, "900 K": 4.8}, "doping_at_that_power_factor_per_cm3": {"300 K": 7e+20, "600 K": 1e+21, "900 K": 1e+21}, "seebeck_coefficient_at_that_power_factor_microvolt_per_K": {"300 K": -190, "600 K": -203, "900 K": -230}, "gap_of_these_bands_eV": 3.54}, "structure": {"cell": {"a": 10.295, "b": 4.63, "c": 8.52}, "sites": [["Li", "4a", 0.0885, 0.0262, 0], ["Li", "4a", 0.1317, 0.5343, 0.2976], ["V", "4a", 0.1094, 0.481, 0.6792], ["P", "4a", 0.2181, 0.0827, 0.4809], ["O", "4a", 0.0121, 0.2992, 0.1501], ["O", "4a", 0.0489, 0.2564, 0.8064], ["O", "4a", 0.0817, 0.232, 0.4894], ["O", "4a", 0.2125, 0.7361, 0.1182], ["O", "4a", 0.215, 0.757, 0.49], ["O", "4a", 0.221, 0.6876, 0.8236]], "relaxed_in": "r²SCAN", "starting_structure": "a calculated one from the Materials Project"}, "ground_state": {"method": "r²SCAN", "program": "dft", "energy_above_hull_meV_per_atom": 4, "magnetic_order": "none"}, "notes_on_the_results": {"notes": ["The electrons are so heavy that they may hop rather than move in bands, which the calculation assumes.", "The bands have a gap of 3.54 eV, against a gap of 3.55 eV without spin–orbit coupling.", "Within 0.3 eV of their bottom, the conduction bands have minima at the zone-boundary point k = (0, 0.5, 0) (one valley, shared by 2 bands), at the zone-boundary point k = (0, 0.5, 0.5) (one valley, shared by 2 bands, 0.12 eV higher) and at Γ (one valley, 0.27 eV higher). Here k is in the reciprocal axes of the conventional cell. Valleys with a barrier of under 15 meV between them count as one. Where two bands cross, the interpolation can make the crossing look like a valley.", "The sums count the calculated bands' states within 1.2 eV of the band edges, with BoltzTraP2's limit on the Fermi function's argument (fd._FD_XMAX) set to 60. For the second set, our script finds the mean squared velocity at each energy in bins of 0.005 meV, on up to eight randomly shifted k-meshes.", "BoltzTraP2 interpolated the bands from 161 k-points that symmetry leaves distinct, and misses further points near the edges by about 3 meV. The crystal's lattice planes lie up to 10.3 Å apart, so each k-point near a band edge was put on a line of 12 across the zone, at right angles to those planes. As a check, the sums were repeated with lines of half as many, and with a Fourier series that is smoother from one line to the next, each time with other random shifts. That changes the given tables of Seebeck coefficients and conductivities by 2% or less, with a coefficient's size taken as at least 86 μV/K and at most 500. Any that it changes by over 5%, or doesn't give, is null, as is an axis's coefficient wherever its conductivity is. So is any mass or power factor that rests on one, or itself changes by over 10%, or whose best doping isn't settled.", "The highest power factor is sought among the dopings of 10¹⁷ to 10²¹ per cm³ that give the coefficient the carriers' own sign, and leave the Fermi level within 0.5 eV of the gap. At 600 and 900 K it is still rising at one of those limits."]}, "run_times": {"this_property": ["r²SCAN+SOC single point with band energies, 2 runs (40 atoms, 45 k-points): 68 s (bands at 26 k-points) and 3.5 min (bands at 70 k-points) on 16 vCPUs (Intel Xeon).", "r²SCAN+SOC single point with band energies (40 atoms, 45 k-points, bands at 111 k-points): 8.6 min on 16 vCPUs (Intel Xeon).", "BoltzTraP2, band interpolation and Boltzmann transport, 3 runs (40 atoms, 62 bands): from 46 s to 56 s (both of those: 161 irreducible k-points) on 4 vCPUs (AMD EPYC), summing to 2.5 min.", "BoltzTraP2, band interpolation and search for valleys (40 atoms, 62 bands, 56 irreducible k-points): 2 s on 4 vCPUs (AMD EPYC).", "Together these used 3.7 vCPU-hours."]}}